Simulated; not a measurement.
{"formula": "BiZrSi2O8", "space_group": "I-4m2", "property": "lattice thermal conductivity", "of": {"temperature_K": 300}, "method": {"name": "harmonic phonons by finite displacements in r²SCAN", "program": "Our DFT code for the forces and phonopy 4.13 for the interpolation, with our own scripts for the force constants and sums", "known_error": "In our tests of r²SCAN, 11 of 136 crystals with a measured structure had an imaginary mode, and in 7 crystals whose lowest mode was at 20i to 73i cm⁻¹, VASP's lay within 9 cm⁻¹ of it."}, "notes": ["The electrons are smeared by 0.15 eV, which weakens any anomaly that comes from the Fermi surface.", "In a metal an imaginary mode can depend on the functional: in our test on a compound without moments, one of about 70i cm⁻¹ in r²SCAN was a real 75 in PBEsol.", "The k-points can move a metal's low modes far: in our tests a denser mesh raised one by half in one metal, and made a large imaginary one real in another.", "Wavevectors q are in the reciprocal axes of the conventional cell.", "The vibrations are calculated without spin–orbit coupling, which can shift them with such heavy atoms."], "caution": "Some of these results are doubtful; see the notes after them.", "structure": {"cell": {"a": 6.76, "c": 6.11}, "sites": [["Bi", "2a", 0, 0, 0], ["Zr", "2c", 0, 0.5, 0.25], ["Si", "2b", 0, 0, 0.5], ["Si", "2d", 0, 0.5, 0.75], ["O", "8i", 0.1875, 0, 0.6698], ["O", "8i", 0.3259, 0, 0.0661]], "relaxed_in": "r²SCAN", "starting_structure": "a calculated one from the Alexandria database"}, "values": {"conductivity_W_per_m_K": null}, "ground_state": {"method": "r²SCAN", "program": "our DFT code", "energy_above_hull_meV_per_atom": 101, "magnetic_order": "none"}, "notes_on_the_results": {"notes": ["No conductivity was calculated, since the Boltzmann equation needs every phonon to be real.", "The imaginary modes weren't calculated again with more k-points, although too few can make one where the bands are steep.", "There are imaginary modes at 1 of the 4 wavevectors that were calculated. The lowest calculated mode is 223i cm⁻¹ at q = (1/2, 1/2, 0). It has 80% of its kinetic energy on O and 12% on Si, and moves the atoms mostly perpendicular to c. O moves furthest. So the crystal, as calculated, would distort at 0 K, unless zero-point motion prevents it. Heat can make such a structure stable, which harmonic phonons can't show.", "The remaining notes are on the crystal's structure and ground state.", "The ground state's Fermi level lies about 0.7 eV below a gap of about 3.3 eV, with 1 hole between them for every 12 atoms.", "By the formula's charges, its Bi has a partly filled s shell, so in the real crystal those ions may split into two valences and open a gap. In our tests BaBiO₃, SrBiO₃ and BiO₂ were metals with one Bi site, but had gaps in lower forms with two."]}, "run_times": {"this_property": ["Our DFT code, r²SCAN single point (12 atoms, 8×8×8 k-mesh): 25 s on 4 vCPUs (Intel Xeon).", "Our DFT code, r²SCAN single point, 54 runs: from 15 s (12 atoms, 8×8×8 k-mesh) to 2.8 min (24 atoms, 256 k-points) on 16 vCPUs, summing to 30 min.", "phonopy, phonon spectrum and thermal properties from given force constants (12 atoms): 2 s on 4 vCPUs (AMD EPYC).", "phonopy, phonon density of states from given force constants (12 atoms): 2 s on 4 vCPUs (AMD EPYC).", "Together these used 8.1 vCPU-hours."]}}